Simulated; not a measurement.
{"formula": "Ba2TmPaS6", "space_group": "P2_1/c", "property": "effective masses", "method": {"name": "r²SCAN+rVV10 without spin–orbit coupling or phonons, as the bare bands' conductivity masses, averaged over each edge's carriers at 300 K", "program": "Our DFT code and BoltzTraP2 26.3.1"}, "notes": ["A carrier's mass is the harmonic mean over directions.", "The distance to the next band is the least at one k-point, among the states within 0.1 eV of the edge.", "A density-of-states mass gives the effective density of states at 300 K, and can lie under the conductivity mass where a band isn't parabolic.", "Real 4f levels, which are left out, can lie within the gap, and then take the place of a band edge.", "Values are capped at 50 mₑ. A heavier mass is only rough, and the interpolation's noise can make it far too light.", "In reality an actinide's 5f bands are much changed by spin–orbit coupling and by correlation, which are left out, so the figures for any edge that is made of them are only a rough guide.", "Coordinates of k are in the reciprocal axes of the conventional cell.", "The remaining notes are on the crystal's structure and ground state.", "Few compounds of Pa have been made, so a missing competing phase is likelier than usual.", "Tm is calculated as trivalent, with its 4f electrons held in the core, so their moment and levels are left out. Its PAW file is pslibrary's, regenerated with an added f projector that was set by agreement with VASP.", "Tm's empty 4f level may really lie below the conduction band, and narrow the gap.", "The gap in r²SCAN+rVV10 is usually too narrow, unless a real 4f level lies inside it.", "With spin–orbit coupling a gap in r²SCAN+rVV10 is usually too narrow, so it needn't be nearer the real one than the gap without.", "The ground state's values with spin–orbit coupling are our DFT code's without it, plus the changes that VASP finds in r²SCAN, since our DFT code can't add it with our PAW files that hold 4f electrons in the core."], "caution": "Some of these results are doubtful; see the notes after them.", "structure": {"cell": {"a": 7.156, "b": 7.379, "c": 12.503, "beta": 124.8}, "sites": [["Ba", "4e", 0.2343, 0.0588, 0.7494], ["Tm", "2a", 0, 0, 0], ["Pa", "2d", 0.5, 0, 0.5], ["S", "4e", 0.1621, 0.202, 0.4579], ["S", "4e", 0.2569, 0.7058, 0.4573], ["S", "4e", 0.3327, 0.0161, 0.2515]], "relaxed_in": "r²SCAN+rVV10", "starting_structure": "a calculated one from the Alexandria database"}, "values": {"electron_mass_mₑ": "over 50", "electron_masses_by_direction_mₑ": {"at 13° from [10−1]": "over 50", "along b": "over 50", "at 23° from [101]": "over 50"}, "electron_density_of_states_mass_mₑ": 22, "effective_density_of_conduction_states_at_300_K_per_cm3": 2.5e+21, "conduction_bottom_at": "zone-boundary point k = (0.5, 0, 0)", "distance_to_the_next_conduction_band_eV": 0.0, "hole_mass_mₑ": 3.5, "hole_masses_by_direction_mₑ": {"at 15° from the normal to the ab plane": 2.8, "at 15° from a": 3.8, "along b": 4.5}, "hole_density_of_states_mass_mₑ": 8.5, "effective_density_of_valence_states_at_300_K_per_cm3": 6.2e+20, "valence_top_at": "near k = (0.46, 0.42, −0.68)", "distance_to_the_next_valence_band_eV": 0.0}, "ground_state": {"method": "r²SCAN+rVV10", "program": "our DFT code", "energy_above_hull_meV_per_atom": 0, "magnetic_order_without_4f_moments": "none"}, "notes_on_the_results": {"notes": ["Electrons, whose edge lies at the zone-boundary point k = (0.5, 0, 0): 75 mₑ at 13° from [10−1], 110 along b and 160 at 23° from [101], with a harmonic mean of 110. Their density-of-states mass, with all bands and valleys, is 21.8 mₑ. At the edge's own wavevector, the next band lies 0.01 eV higher. Among the states within 0.1 eV of the edge, that vertical distance falls to zero.", "The remaining notes are on the crystal's structure and ground state.", "The ground state's band edges weren't searched for again with spin–orbit coupling, so its gap with that may be too wide."], "on_the_method": {"known_error": "We have no test on bands as narrow as its electrons' and holes', whose masses depend strongly on the functional, and whose real carriers often hop as small polarons."}}, "run_times": {"this_property": ["Our DFT code, r²SCAN+rVV10 single point with band energies, 6 runs (20 atoms, 24 k-points): from 15 s (bands at 33 k-points) to 68 s (bands at 320 k-points) on 16 vCPUs (Intel Xeon), summing to 4.2 min.", "Our DFT code, r²SCAN+rVV10 single point with band energies (20 atoms, 24 k-points, bands at 1 k-point): 23 s on 4 vCPUs (Intel Xeon).", "BoltzTraP2, band interpolation and Boltzmann transport (20 atoms, 18 bands, 678 irreducible k-points): 23 s on 4 vCPUs (AMD EPYC).", "Together these used 70 vCPU-minutes."]}}